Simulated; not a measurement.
{"formula": "Ca2LaCu2GaO7", "space_group": "P1", "property": "Bader charges", "method": {"name": "r²SCAN+U (U = 3 eV on Cu), with Bader's analysis of the density", "program": "our DFT code", "known_error": "In our tests on over 100 crystals, our DFT code's and VASP's mean charges of an element differed by 0.01 e in the median, and by about 0.3 e at most, in perchlorates, where our DFT code's match a calculation with all the electrons."}, "notes": ["Sites are numbered by element in the order of the structure's list, and are given only where an element's atoms differ by 0.05 e or more.", "A Bader charge is not an oxidation state: in a salt it's usually smaller, and in an alloy it also counts how the atoms share the space.", "Our own script averages the atoms' charges, and gives any maximum of the density on a bond between two like atoms of a non-metal or metalloid to those atoms.", "The remaining notes are on the crystal's structure and ground state.", "In our tests on ten oxides and oxychlorides of divalent Cu, the gap in r²SCAN with a U missed measured ones by 0.4 eV on average, and was from 1.0 too narrow to 0.4 too wide.", "r²SCAN+U can choose the wrong magnetic order, or give one to a crystal that really has none."], "structure": {"cell": {"a": 5.39, "b": 5.532, "c": 11.711, "alpha": 77.3, "beta": 77.09, "gamma": 89.91}, "sites": [["Ca", "1a", 0, 0, 0], ["Ca", "1a", 0.154, 0.0984, 0.7139], ["Ca", "1a", 0.4988, 0.4294, 0.0025], ["Ca", "1a", 0.8082, 0.8102, 0.3922], ["La", "1a", 0.3163, 0.2518, 0.4015], ["La", "1a", 0.6674, 0.6139, 0.7043], ["Cu", "1a", 0.0879, 0.5351, 0.8604], ["Cu", "1a", 0.2507, 0.6935, 0.5466], ["Cu", "1a", 0.5864, 0.0325, 0.8596], ["Cu", "1a", 0.7495, 0.1988, 0.5487], ["Ga", "1a", 0.3828, 0.8066, 0.1944], ["Ga", "1a", 0.8873, 0.443, 0.1952], ["O", "1a", 0.0323, 0.752, 0.1992], ["O", "1a", 0.0501, 0.3639, 0.0581], ["O", "1a", 0.3483, 0.7795, 0.8538], ["O", "1a", 0.3449, 0.2887, 0.8337], ["O", "1a", 0.3922, 0.8638, 0.3414], ["O", "1a", 0.4702, 0.9634, 0.5635], ["O", "1a", 0.5322, 0.4767, 0.5331], ["O", "1a", 0.5352, 0.4937, 0.1954], ["O", "1a", 0.5463, 0.0125, 0.0579], ["O", "1a", 0.8503, 0.7955, 0.85], ["O", "1a", 0.8411, 0.3003, 0.8411], ["O", "1a", 0.884, 0.2379, 0.3415], ["O", "1a", 0.9771, 0.9218, 0.5567], ["O", "1a", 1.0223, 0.4141, 0.5596]], "relaxed_in": "r²SCAN+U (U = 3 eV on Cu)", "starting_structure": "a calculated one from the Materials Project"}, "values": {"mean_charges_e": {"Ca": 1.6, "La": 2.12, "Cu": 1.09, "Ga": 1.86, "O": -1.34}, "charges_of_unlike_sites_e": {"O1": -1.4, "O2": -1.39, "O3": -1.3, "O4": -1.31, "O5": -1.39, "O6": -1.3, "O7": -1.28, "O8": -1.39, "O9": -1.39, "O10": -1.31, "O11": -1.31, "O12": -1.39, "O13": -1.3, "O14": -1.29}, "mean_basin_volumes_Å3": {"Ca": 12.0, "La": 17.6, "Cu": 9.9, "Ga": 9.2, "O": 13.6}}, "ground_state": {"method": "r²SCAN+U", "program": "our DFT code", "energy_above_hull_meV_per_atom": 40, "magnetic_order": "ferrimagnetic"}, "notes_on_the_results": {"notes": ["The remaining notes are on the crystal's structure and ground state.", "Its opposed Cu moments are equal, as in an antiferromagnet, and it counts as ferrimagnetic only because no symmetry relates their sites."]}, "run_times": {"this_property": ["Our DFT code, r²SCAN+U single point with Bader charges (26 atoms, 168 k-points, spin-polarised): 4.1 min on 16 vCPUs (AMD EPYC)."]}}